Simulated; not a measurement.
{"formula": "HfB2", "space_group": "P6/mmm", "property": "lattice thermal conductivity", "of": {"temperature_K": 600}, "method": {"name": "the phonons' Boltzmann equation with three-phonon, four-phonon and isotope scattering but none by electrons, and wave-like tunnelling between branches, on forces from r²SCAN", "program": "The DFT code, phono3py 4.13 and FourPhonon 1.3, with our own scripts for the force constants", "known_error": "In our test on six metals, against the lattice's part in published calculations that have the electrons' scattering, three came within 15% and three were about 2 to 4 times too high, and four carbides and nitrides that we checked for their high values were 4 to 9 times too high."}, "notes": ["The conductivity is a mean over directions, for the perfect lattice as it is at 0 K, whether or not that survives to this temperature.", "The force constants were fitted to the forces in 78 randomly displaced supercells, without the long-range forces of Born charges, which need a gap.", "In r²SCAN the crystal has no gap, or one of under 0.1 eV. Heat that electrons carry, which is most of a good metal's, is left out, and so is their scattering of phonons. In our test, InAs, InSb and black phosphorus, whose calculated gaps are under 0.1 eV, came within 13% of their measured conductivities. Cu, TiC and θ-TaN came within 15% of the lattice's part in published calculations that have that scattering, but W was 4 times as high. Al was about 2 to 3.5 times as high as published even without it.", "The strongest bonds set the cubic forces' share, which says little of a loosely held atom.", "The carriers' medians are weighted by the heat that each mode carries, and that of the free path needn't be the product of the other two. These medians follow whichever modes still carry the heat, so more scattering can raise them.", "Branches are counted from the lowest at each wavevector.", "The phonons' mesh has 6,137 wavevectors, and a listed mode's share of the heat is that of all its equivalent wavevectors together. The modes nearest Γ also stand for the longer waves that the mesh misses, so their shares, and those of the lowest frequencies, depend on the mesh.", "The grains' walls are taken to scatter every phonon.", "The heat capacity and the diffusivity too are the vibrations' alone.", "The supercells' electrons are smeared by 0.2 eV, which weakens any anomaly that comes from the Fermi surface.", "Wavevectors q are in the reciprocal axes of the conventional cell.", "The values leave out spin–orbit coupling."], "structure": {"cell": {"a": 3.136, "c": 3.479}, "sites": [["Hf", "1a", 0, 0, 0], ["B", "2d", "1/3", "2/3", 0.5]], "relaxed_in": "r²SCAN", "starting_structure": "a measured one from the Crystallography Open Database"}, "values": {"conductivity_W_per_m_K": 39, "conductivity_by_axis_W_per_m_K": {"a": 41, "b": 41, "c": 36}, "isotopically_pure_conductivity_W_per_m_K": 45, "conductivity_in_100_nm_grains_W_per_m_K": 22, "lattice_thermal_diffusivity_mm2_per_s": 11, "isochoric_heat_capacity_MJ_per_m3_K": 3.68, "heat_carriers": {"median_free_path_nm": 73, "median_speed_km_per_s": 3.6, "median_lifetime_ps": 24, "percent_of_heat_capacity_that_carries_half_the_heat": 2.5}, "frequency_below_which_heat_is_carried_cm-1": {"50%": 125, "90%": 525}, "percent_of_heat_by_frequency_cm-1": {"0 to 100": 30, "100 to 200": 54, "200 to 300": 1, "300 to 400": 0, "400 to 500": 3, "500 to 600": 8, "over 600": 4}, "percent_of_heat_by_branch": {"1": 30, "2": 21, "3": 35, "4": 4, "5": 3, "6": 4, "7 to 9": 5}, "modes_that_carry_the_most_heat": [{"branch": 3, "at": "q = (1/19, 0, 1/17)", "equivalent_wavevectors": 12, "frequency_cm-1": 62, "speed_km_per_s": 6.8, "lifetime_ps": 48, "percent_of_heat": 2.5}, {"branch": 3, "at": "q = (1/19, 0, 2/17)", "equivalent_wavevectors": 12, "frequency_cm-1": 87, "speed_km_per_s": 6.1, "lifetime_ps": 58, "percent_of_heat": 1.9}, {"branch": 3, "at": "q = (1/19, 0, 0)", "equivalent_wavevectors": 6, "frequency_cm-1": 47, "speed_km_per_s": 7.0, "lifetime_ps": 51, "percent_of_heat": 1.7}, {"branch": 3, "at": "q = (1/19, 0, 3/17)", "equivalent_wavevectors": 12, "frequency_cm-1": 113, "speed_km_per_s": 5.1, "lifetime_ps": 66, "percent_of_heat": 1.5}, {"branch": 3, "at": "q = (0, 0, 1/17)", "equivalent_wavevectors": 2, "frequency_cm-1": 36, "speed_km_per_s": 6.4, "lifetime_ps": 180, "percent_of_heat": 1.4}, {"branch": 3, "at": "q = (0, 0, 3/17)", "equivalent_wavevectors": 2, "frequency_cm-1": 102, "speed_km_per_s": 5.2, "lifetime_ps": 370, "percent_of_heat": 1.4}, {"branch": 1, "at": "q = (1/19, 0, 2/17)", "equivalent_wavevectors": 12, "frequency_cm-1": 56, "speed_km_per_s": 4.2, "lifetime_ps": 81, "percent_of_heat": 1.3}, {"branch": 3, "at": "q = (1/19, 1/19, 1/17)", "equivalent_wavevectors": 12, "frequency_cm-1": 88, "speed_km_per_s": 6.1, "lifetime_ps": 37, "percent_of_heat": 1.3}], "heat_capacity_weighted_anharmonic_linewidth_percent_of_frequency": 0.69, "cubic_forces_at_classical_thermal_displacements_percent_of_harmonic": 15, "four_phonon_percent_of_heat_carrying_phonons_scattering": 5, "tunnelling_percent_of_conductivity": 0}, "ground_state": {"method": "r²SCAN", "program": "dft", "energy_above_hull_meV_per_atom": 0, "magnetic_order": "none"}, "notes_on_the_results": {"notes": ["The conductivity would be 7% higher without four-phonon scattering, and 5% lower in the relaxation-time approximation.", "Our own correction for the longest sound waves, which phono3py's mesh samples poorly, gives 5% of the conductivity.", "A separate calculation of its harmonic spectrum, by frozen waves, found no imaginary mode at its own wavevectors."]}, "run_times": {"this_property": ["Drawing of randomly displaced supercells: 1 s on 4 vCPUs (Intel Xeon).", "r²SCAN single point, 76 runs: from 6 s (18 atoms, 108 k-points) to 58 s (30 atoms, 168 k-points) on 16 vCPUs, summing to 21 min.", "r²SCAN single point, 6 runs (18 atoms): from 31 s (84 k-points) to 38 s (96 k-points) on 4 vCPUs (Intel Xeon), summing to 3.5 min.", "phono3py and FourPhonon, phonon Boltzmann transport with three-phonon scattering and randomly sampled four-phonon processes, after a fit of force constants to given forces (3 atoms, 6,137 three-phonon q-points): 5.5 min on 16 vCPUs (AMD EPYC).", "Together these used 7.4 vCPU-hours."]}}